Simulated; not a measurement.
{"material": "amorphous Ti₀.₉Sn₀.₁O₂ on 3C-SiC", "family": "amorphous insulators on silicon, germanium and other cubic channels", "design": {"channel": "3C-SiC", "host": "Ti", "guest": "Sn", "share": 0.1, "nitrogen": 0}, "what": "one cell of amorphous Ti₀.₉Sn₀.₁O₂", "formula": "Sn4Ti31O70", "method": "Quenched from the melt with the learned potential PET-MAD, which also gave the vibrations, and relaxed with its cell in r²SCAN (our DFT code). The gap with vibrations is from one snapshot, so its difference from the gap at rest is noisy. A gap is at Γ. It passes over one filled level for every 20 anions, and up to as many empty ones that are spread over fewer than ten atoms. Our DFT code is version 0.2.0, and VASP is version 6.6.1, in our patched build r10. PET-MAD gives forces in two ways, as the gradient of its energy and by a quicker direct prediction, which needn't agree with it. This cell was quenched with the gradient, and the glasses in the method's own check against measurements with the direct forces. The optical permittivity is from r²SCAN in VASP.", "check_against_measurements": {"summary": "This method failed its check, against internal photoemission from one group on 12 channels and photoemission from seven groups on silicon. Between channels, a change in the insulator's conduction edge over the channel's valence edge was 0.68 eV off (root mean square), where 0.5 was allowed and predicting no change gives 0.70. A change of insulator was 0.69 eV off for electrons, against 0.64, and 0.87 for holes, against 0.92. Without silica, both were about twice as far off as predicting no change. Against internal photoemission, the conduction edges of insulators other than silica lay 0.5 eV too low on silicon, on average, and 0.5 eV too high on germanium. Barriers for holes were 0.7 eV too high on average, and Al₂O₃'s and HfO₂'s on silicon 0.9 to 2.3 eV too high. Nine of the alloy channels weren't compared, SiGe among them. The channel's gap, which the barrier for electrons subtracts, is unchecked, as are the density, the permittivity and the bonds.", "properties": {}}, "caveats": ["By our own rule, a cell is partly crystallised if its cations' strongest Bragg peak is over half a perfect crystal's. Glassy ones have 0.15 to 0.4 of it, and some lie between.", "The hybrid's gaps of these glasses can miss those of real films by about 2 eV either way. Silica's is 9.9 eV against a measured 8.9 (Afanas'ev and Stesmans, 2000)."], "quench_ps": 13.8, "partly_crystallised": false, "density_g_cm3": 3.64, "optical_permittivity_zz": 4.663, "gap_ev": {"r2scan": 3.299, "hse06": 4.467, "dielectric_dependent_pbe0": 4.891, "dielectric_dependent_pbe0_with_vibrations": 4.527}, "cations": {"Sn": {"anions_around": 5.25, "median_bond_angstrom": 2.03}, "Ti": {"anions_around": 5.194, "median_bond_angstrom": 1.906}}, "largest_force_left_ev_angstrom": 0.018, "structure_from_learned_potential": {"lattice_angstrom": [[11.325, 0.0, 0.0], [0.0, 11.325, 0.0], [0.0, 0.0, 11.325]], "sites_fractional": [["O", 0.4988, 0.8338, 0.3566], ["O", 0.6397, 0.5447, 0.9818], ["O", 0.1906, 0.7169, 0.6618], ["O", 0.8623, 0.4568, 0.0665], ["O", 0.2699, 0.2731, 0.1409], ["O", 0.8815, 0.8987, 0.7739], ["O", 0.514, 0.2682, 0.2268], ["Ti", 0.826, 0.3013, 0.4561], ["Ti", 0.8773, 0.9384, 0.5828], ["O", 0.8523, 0.1018, 0.8792], ["Ti", 0.4914, 0.4688, 0.2408], ["O", 0.6939, 0.2924, 0.0657], ["O", 0.7588, 0.6498, 0.2153], ["Ti", 0.1964, 0.3694, 0.8228], ["Ti", 0.3703, 0.7472, 0.2809], ["O", 0.2585, 0.6391, 0.2907], ["Ti", 0.83, 0.7402, 0.7507], ["O", 0.3198, 0.3862, 0.9121], ["O", 0.7324, 0.609, 0.7138], ["O", 0.1938, 0.1036, 0.5639], ["Ti", 0.6766, 0.2599, 0.237], ["Ti", 0.8084, 0.201, 0.7469], ["Ti", 0.6376, 0.6769, 0.5836], ["O", 0.9669, 0.2287, 0.4628], ["O", 0.2138, 0.3261, 0.4497], ["O", 0.0317, 0.2632, 0.1824], ["Ti", 0.998, 0.8325, 0.0835], ["O", 0.5238, 0.0403, 0.5155], ["O", 0.2785, 0.3967, 0.6752], ["O", 0.1139, 0.0008, 0.7895], ["Sn", 0.4326, 0.8946, 0.5134], ["O", 0.6439, 0.9931, 0.9531], ["O", 0.1028, 0.3805, 0.9752], ["O", 0.0304, 0.8875, 0.5558], ["Ti", 0.2459, 0.0672, 0.7084], ["O", 0.4716, 0.2832, 0.5531], ["Ti", 0.6387, 0.7408, 0.286], ["O", 0.6755, 0.6883, 0.4304], ["O", 0.0355, 0.7445, 0.2129], ["Sn", 0.1051, 0.7002, 0.8302], ["O", 0.6781, 0.2163, 0.4097], ["O", 0.9531, 0.2559, 0.7605], ["O", 0.1542, 0.5344, 0.7981], ["Ti", 0.5855, 0.1799, 0.5595], ["Ti", 0.1272, 0.1929, 0.4469], ["Ti", 0.2868, 0.9059, 0.0212], ["Sn", 0.5082, 0.0853, 0.8524], ["O", 0.7533, 0.7689, 0.8994], ["O", 0.3887, 0.6296, 0.7587], ["O", 0.3421, 0.8135, 0.1387], ["Ti", 0.8103, 0.5013, 0.2216], ["O", 0.63, 0.1309, 0.7333], ["Ti", 0.0363, 0.1286, 0.8487], ["Ti", 0.3865, 0.7897, 0.7842], ["O", 0.4789, 0.2005, 0.9744], ["O", 0.652, 0.4431, 0.2412], ["O", 0.7304, 0.281, 0.6077], ["O", 0.5013, 0.6393, 0.2566], ["O", 0.8518, 0.9869, 0.4281], ["O", 0.3248, 0.5526, 0.5244], ["O", 0.7272, 0.8847, 0.2577], ["O", 0.7391, 0.101, 0.1986], ["Ti", 0.6424, 0.9619, 0.1226], ["Ti", 0.0214, 0.4037, 0.1142], ["O", 0.0006, 0.722, 0.9685], ["O", 0.152, 0.4992, 0.1544], ["O", 0.4176, 0.4256, 0.3671], ["O", 0.2537, 0.7795, 0.8879], ["O", 0.3356, 0.9106, 0.6682], ["O", 0.3873, 0.1305, 0.7339], ["Ti", 0.2673, 0.4112, 0.0655], ["Ti", 0.0971, 0.6171, 0.2815], ["O", 0.9677, 0.5069, 0.2631], ["O", 0.6009, 0.7975, 0.1044], ["O", 0.5116, 0.7714, 0.616], ["O", 0.1751, 0.2089, 0.7951], ["O", 0.2733, 0.0506, 0.1039], ["O", 0.4045, 0.4778, 0.1087], ["Ti", 0.844, 0.9986, 0.2735], ["O", 0.5102, 0.0218, 0.1649], ["O", 0.1678, 0.1185, 0.3152], ["Ti", 0.7995, 0.9507, 0.9072], ["O", 0.7689, 0.8046, 0.6075], ["Ti", 0.6239, 0.7062, 0.9713], ["O", 0.8309, 0.4521, 0.5245], ["O", 0.993, 0.0028, 0.2081], ["O", 0.9671, 0.6755, 0.7267], ["O", 0.1258, 0.904, 0.034], ["O", 0.5994, 0.5126, 0.5784], ["Ti", 0.1443, 0.7825, 0.5196], ["Ti", 0.108, 0.1179, 0.1598], ["Ti", 0.7268, 0.4499, 0.6473], ["Ti", 0.3475, 0.389, 0.5083], ["O", 0.3936, 0.9512, 0.9013], ["Sn", 0.4092, 0.1657, 0.1266], ["O", 0.2839, 0.8299, 0.4324], ["O", 0.8483, 0.0812, 0.6386], ["O", 0.5194, 0.7642, 0.8707], ["O", 0.0784, 0.6665, 0.4374], ["O", 0.8219, 0.3362, 0.2942], ["Ti", 0.7274, 0.4095, 0.9706], ["O", 0.85, 0.9153, 0.0536], ["Ti", 0.276, 0.5641, 0.6731], ["O", 0.7455, 0.3687, 0.8134], ["O", 0.0638, 0.1312, 0.001]]}, "structure_after_r2scan": {"lattice_angstrom": [[11.477, 0.704, 0.109], [0.704, 11.181, 0.219], [0.109, 0.219, 10.993]], "sites_fractional": [["O", 0.4828, 0.8438, 0.3469], ["O", 0.6359, 0.5437, 0.9678], ["O", 0.1845, 0.7074, 0.6824], ["O", 0.8606, 0.4511, 0.0558], ["O", 0.2786, 0.3254, 0.1782], ["O", 0.907, 0.8567, 0.7703], ["O", 0.5073, 0.2974, 0.1985], ["Ti", 0.827, 0.2844, 0.4377], ["Ti", 0.8956, 0.9027, 0.5657], ["O", 0.8635, 0.072, 0.8681], ["Ti", 0.473, 0.4751, 0.23], ["O", 0.6975, 0.2983, 0.0529], ["O", 0.7151, 0.6472, 0.1571], ["Ti", 0.2274, 0.3538, 0.8414], ["Ti", 0.3504, 0.7598, 0.2966], ["O", 0.2046, 0.6973, 0.3186], ["Ti", 0.8609, 0.6971, 0.7608], ["O", 0.3381, 0.3199, 0.9528], ["O", 0.7744, 0.5795, 0.7022], ["O", 0.202, 0.0975, 0.5629], ["Ti", 0.6683, 0.2657, 0.2239], ["Ti", 0.8028, 0.1694, 0.7283], ["Ti", 0.6787, 0.6775, 0.5629], ["O", 0.9748, 0.2087, 0.4524], ["O", 0.2084, 0.3233, 0.4529], ["O", 0.0487, 0.2778, 0.199], ["Ti", 0.0064, 0.857, 0.1153], ["O", 0.5119, 0.0497, 0.5061], ["O", 0.2985, 0.4007, 0.6917], ["O", 0.139, 0.0092, 0.8147], ["Sn", 0.4379, 0.9005, 0.5149], ["O", 0.6597, 0.9652, 0.9236], ["O", 0.1149, 0.3974, 0.9781], ["O", 0.0489, 0.8506, 0.5276], ["Ti", 0.2502, 0.0775, 0.7176], ["O", 0.4671, 0.296, 0.5373], ["Ti", 0.6135, 0.7503, 0.2665], ["O", 0.693, 0.6816, 0.3987], ["O", 0.9778, 0.7713, 0.2547], ["Sn", 0.1281, 0.7007, 0.8584], ["O", 0.6764, 0.2079, 0.3922], ["O", 0.9354, 0.2372, 0.737], ["O", 0.2336, 0.541, 0.8655], ["Ti", 0.5838, 0.1782, 0.5396], ["Ti", 0.1342, 0.1874, 0.4343], ["Ti", 0.2804, 0.9332, 0.0215], ["Sn", 0.5177, 0.0709, 0.8397], ["O", 0.7818, 0.7392, 0.9098], ["O", 0.4176, 0.65, 0.7393], ["O", 0.3248, 0.8461, 0.1557], ["Ti", 0.7892, 0.499, 0.2082], ["O", 0.6267, 0.1242, 0.7128], ["Ti", 0.0259, 0.1383, 0.8511], ["Ti", 0.403, 0.7993, 0.8064], ["O", 0.5263, 0.137, 0.0015], ["O", 0.6357, 0.4499, 0.2498], ["O", 0.7289, 0.2669, 0.5879], ["O", 0.4786, 0.6483, 0.2589], ["O", 0.8333, 0.9593, 0.4174], ["O", 0.2889, 0.569, 0.5327], ["O", 0.6959, 0.8865, 0.2452], ["O", 0.7115, 0.097, 0.182], ["Ti", 0.5987, 0.9881, 0.1161], ["Ti", 0.0214, 0.4145, 0.1169], ["O", 0.0427, 0.7414, 0.0081], ["O", 0.1318, 0.5244, 0.1647], ["O", 0.3839, 0.4524, 0.3581], ["O", 0.2665, 0.792, 0.9065], ["O", 0.3585, 0.9197, 0.6817], ["O", 0.379, 0.1487, 0.7523], ["Ti", 0.2594, 0.4487, 0.071], ["Ti", 0.0578, 0.6249, 0.298], ["O", 0.9351, 0.5225, 0.2577], ["O", 0.5678, 0.8238, 0.0958], ["O", 0.5611, 0.788, 0.5986], ["O", 0.1579, 0.2266, 0.7907], ["O", 0.2606, 0.0963, 0.0708], ["O", 0.3855, 0.5238, 0.0941], ["Ti", 0.8182, 0.9801, 0.2575], ["O", 0.476, 0.0457, 0.2004], ["O", 0.1734, 0.0991, 0.3036], ["Ti", 0.8166, 0.9209, 0.9052], ["O", 0.8122, 0.7692, 0.5969], ["Ti", 0.6437, 0.7058, 0.9873], ["O", 0.8302, 0.4307, 0.4989], ["O", 0.9689, 0.0226, 0.2137], ["O", 0.9977, 0.6169, 0.7947], ["O", 0.1211, 0.9499, 0.0653], ["O", 0.6112, 0.5279, 0.5775], ["Ti", 0.1647, 0.7257, 0.5029], ["Ti", 0.0919, 0.1112, 0.1559], ["Ti", 0.7321, 0.4346, 0.6378], ["Ti", 0.3277, 0.3964, 0.5029], ["O", 0.4048, 0.9525, 0.9093], ["Sn", 0.3924, 0.1965, 0.1115], ["O", 0.2994, 0.8182, 0.4603], ["O", 0.8549, 0.0499, 0.6272], ["O", 0.548, 0.7631, 0.8658], ["O", 0.0577, 0.6196, 0.4594], ["O", 0.8165, 0.3231, 0.2695], ["Ti", 0.7353, 0.4079, 0.9511], ["O", 0.8553, 0.9087, 0.0673], ["Ti", 0.3029, 0.5699, 0.6988], ["O", 0.7304, 0.3489, 0.7982], ["O", 0.0218, 0.1758, 0.0037]]}, "run_times": ["r²SCAN and HSE06 on the channel's crystal in our DFT code (8 atoms): 9 s on 16 vCPUs (AMD EPYC).", "melt and quench of the insulator on the channel with PET-MAD, 10 runs (234 atoms): 547 to 1,617 s each on 16 vCPUs (AMD EPYC, Intel Xeon).", "r²SCAN relaxation of the stack in our DFT code, 10 runs (234 atoms): 91 to 349 s each on 16 vCPUs (AMD EPYC, Intel Xeon).", "melt, quench and vibrations of the glass with PET-MAD, on its energy's gradient, 6 runs (105 atoms): 10,091 to 10,560 s each on 4 vCPUs (AMD EPYC).", "r²SCAN relaxation of the glass in our DFT code, 6 runs (105 atoms): 224 to 748 s each on 16 vCPUs (AMD EPYC, Intel Xeon).", "levels of the glass in our DFT code, once with HSE06 and twice with dielectric-dependent PBE0, 6 runs (105 atoms): 356 to 1,175 s each on 16 vCPUs (AMD EPYC, Intel Xeon)."]}